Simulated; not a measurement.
{"formula": "PaU2O8", "space_group": "Pmma", "property": "electric field gradients and quadrupole couplings", "method": {"name": "r²SCAN", "program": "dft", "known_error": "In our tests on 74 crystals, none a known magnet or with a U, 83 quadrupole couplings lay typically 10% from the measured ones, but small ones can be far off, and in four salts with nearly degenerate d orbitals Fe's Mössbauer splittings were mostly 1.6 to 3 times too large."}, "notes": ["The gradients are for atoms at rest. Vzz is the tensor's principal value of largest size. A coupling is the size of eQVzz/h, for the isotope's tabulated quadrupole moment Q (Stone, IAEA, INDC(NDS)-0833, 2021). A site's number counts its element's sites in the structure's order.", "Spin–orbit coupling is left out, which can move the gradients at and beside Pa and U. In our tests it moved some heavy elements' by next to nothing, and Bi's in Bi₂Se₃ by over half.", "The gradients are those of the magnetic state, whose order, uneven filling of the orbitals or slight distortion can give a site a gradient or an asymmetry that the structure's symmetry forbids. Where it makes a site's atoms differ, the largest is given. An NQR line leaves out the hyperfine field of that order, which would split it.", "The remaining notes are on the crystal's structure and ground state.", "Few compounds of Pa have been made, so a missing competing phase is likelier than usual.", "A partly filled 5f shell has several states in r²SCAN, and a calculation can end in one that is up to 0.1 eV per atom above the lowest, with another gap and another ranking of the magnetic orders.", "The ground state's moments on uranium are the spins alone, without the orbital moments that spin–orbit coupling brings. The real moments on uranium, and their order, may be quite different, or they may vanish.", "r²SCAN puts the filled 5f levels of uranium too high and the empty ones too low, so the real gap may be much wider than r²SCAN's, as it was by 1.5 to 2 eV in our tests of three dioxides.", "The ground state's band edges weren't searched for again with spin–orbit coupling, so its gap with that may be too wide. The ground state's two gaps alone don't show whether spin–orbit coupling has inverted the bands.", "With spin–orbit coupling a gap in r²SCAN is usually too narrow, unless the bands are inverted, so it needn't be nearer the real one than the gap without.", "r²SCAN can choose the wrong magnetic order, or give one to a crystal that really has none."], "caution": "Some of these results are doubtful; see the notes after them.", "values": {"sites": {"Pa": {"Vzz_1e21_V_per_m2": null}, "U1": {"Vzz_1e21_V_per_m2": null}, "U2": {"Vzz_1e21_V_per_m2": null}, "O1": {"Vzz_1e21_V_per_m2": -0.84, "asymmetry": 0.8, "Vzz_axis": "along b", "isotope": "17O", "quadrupole_coupling_size_MHz": 0.522, "highest_NQR_line_MHz": 0.143}, "O2": {"Vzz_1e21_V_per_m2": 1.36, "asymmetry": 0.66, "Vzz_axis": "along b (towards a neighbouring Pa)", "isotope": "17O", "quadrupole_coupling_size_MHz": 0.844, "highest_NQR_line_MHz": 0.236}, "O3": {"Vzz_1e21_V_per_m2": 2.97, "asymmetry": 0.4, "Vzz_axis": "along b (towards a neighbouring U)", "isotope": "17O", "quadrupole_coupling_size_MHz": 1.84, "highest_NQR_line_MHz": 0.536}, "O4": {"Vzz_1e21_V_per_m2": 3.91, "asymmetry": 0.61, "Vzz_axis": "along b (towards a neighbouring U)", "isotope": "17O", "quadrupole_coupling_size_MHz": 2.42, "highest_NQR_line_MHz": 0.683}, "O5": {"Vzz_1e21_V_per_m2": 2.0, "asymmetry": 0.86, "Vzz_axis": "towards a neighbouring U", "isotope": "17O", "quadrupole_coupling_size_MHz": 1.24, "highest_NQR_line_MHz": 0.335}, "O6": {"Vzz_1e21_V_per_m2": -2.07, "asymmetry": 0.89, "Vzz_axis": "along b", "isotope": "17O", "quadrupole_coupling_size_MHz": 1.28, "highest_NQR_line_MHz": 0.346}}}, "structure": {"cell": {"a": 7.145, "b": 4.159, "c": 11.478}, "sites": [["Pa", "2e", 0.25, 0, 0.0666], ["U", "2e", 0.25, 0, 0.4305], ["U", "2e", 0.25, 0, 0.7481], ["O", "2e", 0.25, 0, 0.2521], ["O", "2f", 0.25, 0.5, 0.0607], ["O", "2f", 0.25, 0.5, 0.4357], ["O", "2f", 0.25, 0.5, 0.7494], ["O", "4i", 0.0695, 0, 0.8923], ["O", "4i", 0.0696, 0, 0.6064]], "relaxed_in": "r²SCAN", "starting_structure": "a guess, made by putting other elements into another crystal's structure, and relaxing or resizing it with learned potentials"}, "ground_state": {"method": "r²SCAN", "program": "dft", "energy_above_hull_meV_per_atom": 0, "magnetic_order": "antiferromagnetic"}, "notes_on_the_results": {"notes": ["In 10²¹ V/m², Vzz comes out as +17.3 (asymmetry 0.10) at Pa, +17.0 (asymmetry 0.29) at U1 and +60.4 (asymmetry 0.86) at U2. That isn't given as a value, since the f shell may be partly filled, and this calculation can't be relied on for which of its orbitals are filled.", "By Löwdin's projections, O3's p orbital along the axis of Vzz holds 1.47 electrons, and the two across it 1.61 each on average; O4's p orbital along the axis of Vzz holds 1.45 electrons, and the two across it 1.61 each on average; O6's p orbital along the axis of Vzz holds 1.63 electrons, and the two across it 1.54 each on average. These counts move charge from anions to cations, so they compare only between sites with like neighbours, and to about 0.03 electron. In our tests an imbalance of under 0.2 electron followed the gradient poorly.", "Where the asymmetry is near 1, Vzz's sign and axis say little."]}, "run_times": {"this_property": ["r²SCAN single point with electric field gradients (44 atoms, 64 k-points, spin-polarised): 2.2 min on 16 vCPUs (Intel Xeon).", "r²SCAN single point (44 atoms, 64 k-points, spin-polarised): 70 s on 16 vCPUs (AMD EPYC).", "Together these used 54 vCPU-minutes."]}}